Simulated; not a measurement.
{"formula": "La2ThS5", "space_group": "Pnma", "property": "lattice thermal conductivity", "of": {"temperature_K": 600}, "method": {"name": "the phonons' Boltzmann equation with three-phonon, four-phonon and isotope scattering, and wave-like tunnelling between branches, on forces from r²SCAN", "program": "The DFT code, phono3py 4.13 and FourPhonon 1.3, with our own scripts for the force constants", "known_error": "In our test of r²SCAN near 300 K on 7 crystals with such strongly damped phonons, it was typically a factor of 1.4 from the measured value, and mostly too low."}, "notes": ["The crystal is taken as perfectly ordered, and any mixing of its elements on one kind of site, as in a solid solution, would usually lower the conductivity, and greatly if their masses differ widely.", "The conductivity is a mean over directions, for the perfect lattice as it is at 0 K, whether or not that survives to this temperature.", "The force constants were fitted to the forces in 46 randomly displaced supercells, with Born charges found by perturbation theory with r²SCAN.", "The strongest bonds set the cubic forces' share, which says little of a loosely held atom.", "The carriers' medians are weighted by the heat that each mode carries, and that of the free path needn't be the product of the other two. These medians follow whichever modes still carry the heat, so more scattering can raise them.", "Branches are counted from the lowest at each wavevector.", "The phonons' mesh has 175 wavevectors, and a listed mode's share of the heat is that of all its equivalent wavevectors together. The modes nearest Γ also stand for the longer waves that the mesh misses, so their shares, and those of the lowest frequencies, depend on the mesh.", "Tunnelling between branches is in the conductivity, and is left out of the shares of the heat and of the medians.", "Wavevectors q are in the reciprocal axes of the conventional cell.", "The vibrations are calculated without spin–orbit coupling, which can shift them with such heavy atoms.", "The remaining notes are on the crystal's structure and ground state.", "The gap in r²SCAN is typically 20 to 30% too narrow, by our tests."], "caution": "Some of these results are doubtful; see the notes after them.", "structure": {"cell": {"a": 12.184, "b": 8.385, "c": 7.647}, "sites": [["La", "8d", 0.1767, 0.001, 0.0227], ["Th", "4c", 0.0087, 0.25, 0.5721], ["S", "4c", 0.0022, 0.25, 0.9549], ["S", "4c", 0.1878, 0.25, 0.3324], ["S", "4c", 0.2847, 0.25, 0.8045], ["S", "8d", 0.0974, 0.5403, 0.6625]], "relaxed_in": "r²SCAN", "starting_structure": "a calculated one from the Materials Project"}, "values": {"conductivity_W_per_m_K": 1.3, "conductivity_by_axis_W_per_m_K": {"a": 1.2, "b": 1.5, "c": 1.3}, "isotopically_pure_conductivity_W_per_m_K": 1.3, "conductivity_in_100_nm_grains_W_per_m_K": 1.1, "conductivity_by_axis_within_one_100_nm_grain_W_per_m_K": {"a": 0.94, "b": 1.2, "c": 1.1}, "frequency_below_which_heat_is_carried_in_100_nm_grains_cm-1": {"50%": 45, "90%": 118}, "percent_of_heat_by_the_lowest_three_branches_in_100_nm_grains": 65, "lattice_thermal_diffusivity_mm2_per_s": 0.79, "isochoric_heat_capacity_MJ_per_m3_K": 1.67, "heat_carriers": {"median_free_path_nm": 21, "median_speed_km_per_s": 2.3, "median_lifetime_ps": 7.3, "percent_of_heat_capacity_that_carries_half_the_heat": 0.52}, "frequency_below_which_heat_is_carried_cm-1": {"50%": 39, "90%": 102}, "percent_of_heat_by_frequency_cm-1": {"0 to 40": 51, "40 to 60": 26, "60 to 80": 5, "80 to 100": 7, "100 to 120": 3, "120 to 140": 2, "140 to 160": 1, "over 160": 4}, "percent_of_heat_by_branch": {"1": 28, "2": 22, "3": 23, "4": 3, "5": 3, "6": 1, "7 to 96": 22}, "modes_that_carry_the_most_heat": [{"branch": 3, "at": "q = (0, 1/5, 0)", "equivalent_wavevectors": 2, "frequency_cm-1": 39, "speed_km_per_s": 4.7, "lifetime_ps": 14, "percent_of_heat": 4.5}, {"branch": 3, "at": "q = (1/5, 0, 0)", "equivalent_wavevectors": 2, "frequency_cm-1": 23, "speed_km_per_s": 4.0, "lifetime_ps": 25, "percent_of_heat": 3.4}, {"branch": 3, "at": "q = (0, 0, 1/7)", "equivalent_wavevectors": 2, "frequency_cm-1": 28, "speed_km_per_s": 4.4, "lifetime_ps": 16, "percent_of_heat": 3.2}, {"branch": 1, "at": "q = (1/5, 1/5, 1/7)", "equivalent_wavevectors": 8, "frequency_cm-1": 28, "speed_km_per_s": 2.3, "lifetime_ps": 16, "percent_of_heat": 3.0}, {"branch": 3, "at": "q = (1/5, 1/5, 0)", "equivalent_wavevectors": 4, "frequency_cm-1": 46, "speed_km_per_s": 4.3, "lifetime_ps": 7.3, "percent_of_heat": 2.9}, {"branch": 3, "at": "q = (1/5, 0, 1/7)", "equivalent_wavevectors": 4, "frequency_cm-1": 35, "speed_km_per_s": 3.9, "lifetime_ps": 10, "percent_of_heat": 2.6}, {"branch": 1, "at": "q = (1/5, 1/5, 0)", "equivalent_wavevectors": 4, "frequency_cm-1": 23, "speed_km_per_s": 2.3, "lifetime_ps": 24, "percent_of_heat": 2.6}, {"branch": 2, "at": "q = (0, 1/5, 1/7)", "equivalent_wavevectors": 4, "frequency_cm-1": 26, "speed_km_per_s": 2.5, "lifetime_ps": 20, "percent_of_heat": 2.5}], "heat_capacity_weighted_anharmonic_linewidth_percent_of_frequency": 4.7, "cubic_forces_at_classical_thermal_displacements_percent_of_harmonic": 22, "four_phonon_percent_of_heat_carrying_phonons_scattering": 7, "tunnelling_percent_of_conductivity": 23}, "ground_state": {"method": "r²SCAN", "program": "dft", "energy_above_hull_meV_per_atom": 0, "magnetic_order": "none"}, "notes_on_the_results": {"notes": ["The conductivity would be 6% higher without four-phonon scattering, and unchanged in the relaxation-time approximation.", "Our own correction for the longest sound waves, which phono3py's mesh samples poorly, gives 13% of the conductivity.", "The grains' walls are taken to scatter every phonon. The conductivity in grains includes 0.30 W/(m K) of tunnelling, which was calculated again with the walls' scattering added to the modes' widths. The values by axis within one grain include tunnelling.", "Tunnelling isn't calculated again for the mean values without four-phonon scattering and with one isotope of each element, but is held at 0.30 W/(m K).", "By the fitted force constants, the lowest optical mode at Γ is 60 cm⁻¹, moving the atoms mostly along c, with 73% of its kinetic energy on La, 14% on Th and 13% on S; and the lowest mode of the waves that double the cell, at q = (1/2, 0, 0), is 33 cm⁻¹, moving the atoms mostly along c, with 46% of its kinetic energy on La, 33% on Th and 21% on S. Under 40 cm⁻¹ the fit can be off by tens of cm⁻¹, and can hide a weak instability. A mode can be low because its atoms are heavy, so these shares needn't show which atom is held most loosely.", "At 600 K its phonons are strongly damped. Heat then also shifts their frequencies, which is left out, and can change the value by a third or more.", "A separate calculation of its harmonic spectrum, by frozen waves, found no imaginary mode at its own wavevectors."]}, "run_times": {"this_property": ["Drawing of randomly displaced supercells: 2 s on 4 vCPUs (AMD EPYC).", "r²SCAN single point, 50 runs: from 18 s (96 atoms, 4 k-points) to 4.0 min (160 atoms, 2×2×2 k-mesh) on 16 vCPUs, summing to 42 min.", "r²SCAN DFPT permittivity and Born charges with their ground state (32 atoms, 24 k-points, further k-points of its own for the field's response): 3.1 min on 16 vCPUs (Intel Xeon).", "phono3py and FourPhonon, phonon Boltzmann transport with three-phonon scattering and randomly sampled four-phonon processes, after a fit of force constants to given forces (32 atoms, 175 three-phonon q-points): 6.7 min on 16 vCPUs (AMD EPYC).", "Together these used 14 vCPU-hours."]}}